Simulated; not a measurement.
{"formula": "Pd(IO3)2", "space_group": "Pbca", "property": "relaxed structure and ground state", "method": {"name": "rev-vdW-DF2", "program": "VASP 6.6.1", "in_general": "The crystal is relaxed with density functional theory in VASP, a plane-wave PAW code, using rev-vdW-DF2, a nonlocal van der Waals functional, with spin. DFT starts from a learned potential's guess (PET-MAD or PET-OMat) where that lies near the starting structure, and from the starting structure too where the guess goes far. A few collinear magnetic orders are tried wherever a moment survives, and the relaxation keeps the starting symmetry unless such an order lowers it. All this is at 0 K, for perfectly ordered crystals, without zero-point energy, spin–orbit coupling or a Hubbard U. VASP gives the energies, forces and stresses, and our own optimiser moves the atoms and the cell, with the stress corrected for the finite cutoff."}, "structure": {"cell": {"a": 5.771, "b": 6.003, "c": 15.154}, "sites": [["Pd", "4a", 0, 0, 0], ["I", "8c", 0.033, 0.0826, 0.3469], ["O", "8c", 0.1239, 0.6692, 0.605], ["O", "8c", 0.1825, -0.0142, 0.4474], ["O", "8c", 0.2381, 0.7296, 0.2846]], "relaxed_in": "rev-vdW-DF2", "starting_structure": "a measured one from the Crystallography Open Database", "before_relaxation": {"space_group": "Pbca", "cell": {"a": 5.839, "b": 6.037, "c": 15.071}, "sites": [["Pd", "4a", 0, 0, 0], ["I", "8c", 0.0369, 0.0905, 0.3486], ["O", "8c", 0.1213, 0.6716, 0.6045], ["O", "8c", 0.1838, 0.0044, 0.448], ["O", "8c", 0.2449, 0.7341, 0.2859]]}}, "values": {"volume_Å3_per_atom": 14.58, "density_g_per_cm3": 5.77, "formation_energy_eV_per_atom": -0.372, "band_gap_eV": 1.01, "least_direct_gap_eV": 1.14, "magnetic_order": "none"}, "measured": ["Measured at an unlisted temperature: a = 5.839 Å, b = 6.037 Å and c = 15.071 Å (Sun et al., Inorganic Chemistry, 2010; COD 4316838). The relaxed volume is 1.2% smaller. In the measured cell, the relaxed fractional coordinates put every atom within 0.12 Å of its measured place."], "notes_on_the_results": {"notes": ["Relaxed Pd(IO₃)₂: space group Pbca, 36 atoms in the primitive cell, 14.58 Å³ per atom, 5.77 g/cm³", "Neighbours: Pd has 4 O (2 at 2.00 and 2 at 2.02 Å) [PdO₄ square]. I has 3 O (1 at 1.84, 1 at 1.85 and 1 at 1.89 Å) [IO₃ trigonal pyramid]. O1 has 1 I at 1.89 Å and 1 Pd at 2.02 Å (I–O–Pd 122°). O2 has 1 I at 1.84 Å and 1 Pd at 2.00 Å (I–O–Pd 138°). O3 has 1 I at 1.85 Å.", "The strongest bonds, judged by their lengths, form layers, and the shortest contact between those is I–O at 2.68 Å.", "Formation energy: −0.372 eV per atom, from fcc Pd (space group Fm-3m, ferromagnetic in rev-vdW-DF2, unlike the real metal), solid I₂ (space group Cmce) and O₂ molecules.", "Magnetism: no moments survive from a start with parallel spins.", "Band gap (rev-vdW-DF2): 1.01 eV, indirect, from the zone-boundary point k = (0.5, 0.5, 0.5) to a point near k = (0, 0.21, 0). The least direct gap is 1.14 eV, at a point near k = (0, 0.17, 0). Here k is in the reciprocal axes of the conventional cell."]}, "run_times": {"this_calculation": ["The learned potential PET-MAD, first guess at the structure, which DFT may not use (36 atoms): 17 s on 4 vCPUs (Intel Xeon).", "VASP, rev-vdW-DF2 single point (36 atoms, 12 k-points, spin-polarised, light settings): 4.1 min on 32 vCPUs (Intel Xeon).", "The learned potential PET-OMat, finite-difference Hessian to precondition DFT's relaxation, 2 runs (36 atoms): 10 to 11 s each on 4 vCPUs (Intel Xeon).", "VASP, rev-vdW-DF2 relaxation, 2 runs (36 atoms): 12 min (12 k-points, 6 steps) and 13 min (36 k-points, 3 steps) on 32 vCPUs (Intel Xeon).", "VASP, rev-vdW-DF2 single point with band energies (36 atoms, 18 k-points, bands at 79 k-points): 14 min on 32 vCPUs (AMD EPYC).", "Together these used 23 vCPU-hours."]}}